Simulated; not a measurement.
{"reaction": "[Cd(H₂O)₇]²⁺ + C₆H₄O₂²⁻ ⇌ [Cd(C₆H₄O₂)(H₂O)₃] + 4 H₂O", "what": "Binding of C₆H₄O₂²⁻, to give Cd(II) with 1 × catecholate, at a net charge of 0", "ligand": {"name": "catecholate", "as_a_neutral_molecule": "C₆H₆O₂", "SMILES_without_its_movable_protons,_and_with_its_donors_numbered": "[O-:1]c1ccccc1[O-:2]"}, "about": "An equilibrium in water at 25 °C and infinite dilution, of the sort that decides what wet etches, cleans and polishes dissolve and keep in solution. A complex here has one central atom, and is given in its lowest form found, with whatever number of bound waters that has. Ions and ligands are crossed to fill series, so many of these species would really precipitate, polymerise or react further, or form too slowly to be seen, and none of that is considered.", "series": ["Binding of C₆H₄O₂²⁻, to give M(II) with 1 × catecholate, at a net charge of 0", "Binding of L, with a charge of −2, to give Cd(II) with 1 × L, at a net charge of 0", "Binding of C₆H₄O₂²⁻, to give Cd(II) with n × catecholate, at a net charge of +2 − 2n"], "method": {"solvent": "There are two models of the water, both inside a continuum. The fuller one gives each solute 12 explicit outer waters, beyond any that are bound to its centre. The other has no outer waters. The continuum has no hydrogen bonds, and hydrates small or highly charged ions too weakly, so without outer waters a reaction that neutralises charge is often too favourable by many powers of ten.", "structures": "The learned potential OrbMol-v2, with a cheap continuum and corrections from DFT, searched the number of bound waters, the donors, the protons' places, the shape and the conformation. The lowest forms were then relaxed in B3LYP-D4 by PySCF, in C-PCM water with SMD's radii, with def2-SVP on H to F, def2-TZVP on heavier atoms (less the main groups' f functions), and diffuse functions on N, chalcogens and halogens. They were ranked by their free energy in ωB97M-V, the main method, less 8 kJ/mol for each bound water, which is our estimate of its gain from outer waters. The lowest was given outer waters, as were any close second and any likely form with one or two more bound waters, which may last only among outer ones. The lowest of those was then taken, by that method and the potential's vibrations, or by DFT's own where those were in doubt. It's used in every method. The model with no outer waters uses the form from which that cluster was begun, which needn't be its own lowest. Except under its clusters, a species is described below as it is with no outer waters.", "outer_waters": "The learned potential searched about 250 arrangements of the outer waters on that form, and B3LYP-D4 relaxed the whole of the likeliest cluster in which the solute keeps its protons and ligands. Its vibrations are from one-sided differences of DFT's forces, less the potential's estimate of their anharmonic error. A solute X has the chemical potential of X(H₂O)₁₂, less that of (H₂O)₁₂ at a twelfth of the liquid's concentration. One minimum so stands for the liquid's many arrangements. Bound waters may come off as it relaxes, which leaves more than 12 outer ones, and those further ones are subtracted at water's own chemical potential. The solute's conformation isn't searched again among the waters, so it may keep an inner hydrogen bond that they would really open. A free ligand, or an ion with only water's ligands, usually has the mean of two or three independent searches. Any CCSD(T) value with outer waters is ωB97M-V's, plus what CCSD(T) changes in the reaction without them, in which each proton is for this counted as H₃O⁺ less H₂O. There is none if a species has another form among the waters.", "free_energies": "All methods share the terms for nuclear motion: a rigid rotor with B3LYP-D4's unscaled harmonic vibrations, from differences of its forces, with Grimme's free-rotor entropy for modes under about 100 cm⁻¹. Small imaginary wavenumbers, which waters' nearly free turns often give, count as real. The terms include the spin's multiplicity and the symmetry number, which for a complex and its clusters is that of its donors on the nearest ideal polyhedron, halved if it's chiral and its ligand isn't. A linear complex has the whole molecule's, if that is larger. Other forms, conformers and orbital degeneracy aren't counted. Solutes are at 1 mol/L, and water is the pure liquid.", "energies": "Final energies are single points by PySCF, in the def2-TZVPD basis with density fitting, in SMD's continuum of water at 25 °C, with SMD18's radii for Br and I and at least 2 Å for each metal. Elements past Kr have def2's scalar-relativistic core potentials, and there is no other relativity, no spin–orbit coupling and no counterpoise correction. The second continuum is C-PCM, with 1.2 times the van der Waals radii (1.32 Å for H, and at least 2.4 Å for metals) and no surface tensions. The values in a vacuum are on the same structures. There most ions with two or more negative charges don't bind their last electrons, which only the basis holds in. CCSD(T) is a composite estimate of its basis limit in a vacuum, with ωB97M-V's solvation energy added: Hartree–Fock in quadruple zeta, MP2's correlation extrapolated from triple and quadruple zeta (both by PySCF), and Psi4's DLPNO-CCSD(T) less its local MP2 in triple zeta, with its normal cut-offs, but for a tight one on pairs and looser ones on triples. The bases are jun-cc-pV(n+d)Z for H, B to F and Al to Cl, cc-pwCVnZ for the d block, and aug-cc-pwCVnZ less its highest diffuse shell for the heavier p block, with core potentials from Cu on. The d block's outer cores and the heavier p block's d shells are correlated, and other cores are frozen. On 14 small reactions of ours, the local approximation was 0.014 eV (0.6% of their mean size) from canonical CCSD(T) on average, and at most 0.04 eV (3%), and bound every complex a little too weakly.", "water": "With outer waters, a water molecule's chemical potential is the step from (H₂O)₁₂ to (H₂O)₁₃, by the means of about 16 searches of each. Without them, it's that of one molecule in the continuum, at 55.34 mol/L.", "properties": "Charges, spins and Wiberg's bond orders are of ωB97M-V's orbitals in SMD, in intrinsic atomic orbitals that are built on the free atoms' Hartree–Fock orbitals. The frontier levels are that calculation's too, where the lowest empty one is often a diffuse state, and the dipole is about the centre of mass.", "tests": "Of 464 species that were searched again with twice the starts, 13 came out over 14 kJ/mol lower with outer waters, which is 2.5 powers of ten in a constant, and 13 as much higher. The largest fall was 25 kJ/mol. Of 925 searches of outer waters on ions that had several, 1 ended over 25 kJ/mol above their middle one, or the lower of two. Such a stray is left out, but wouldn't be noticed in a complex with a ligand, which nearly always has only one. In 189 reactions with no outer waters, ωB97M-V/def2-QZVPPD was 2.9 kJ/mol from the main method on average (4.2% of their free energies' mean size). In 189 reactions with no outer waters, ωB97M-V by Psi4 was 0.9 kJ/mol from the main method on average (1.3% of their free energies' mean size).", "runs": "The runs below include those on rival forms, whose warnings needn't apply to the forms that are used."}, "results": [{"model": "with 12 outer waters", "equation": "[Cd(H₂O)₇]²⁺ + C₆H₄O₂²⁻ ⇌ [Cd(C₆H₄O₂)(H₂O)₃] + 4 H₂O", "known_error": "Against 553 binding constants that were measured, or follow from measured constants, ωB97M-V's values with 12 outer waters were 2.5 powers of ten off on average (50% of their mean size), with a mean error of +1.8. The other methods' average misses were: PBE0-D3(BJ) 3.3, r²SCAN-D4 2.9, CCSD(T) 2.5 (on 131). Between like-charged cases that differ only in the ion or the ligand, the 2741 changes were off by 67% of their measured mean size, and 92% of the 1754 of a power of ten or more had the right sign. Within one oxidation state, the 2708 changes were off by 67% of their measured mean size, and 92% of the 1736 of a power of ten or more had the right sign. The check of ωB97M-V, whose marks were 2 powers of ten, 50% and 85%, was missed. For the 172 with a ligand that we class, like this one, as binding by two donors, the mean error was +2.3, with a standard deviation of 1.8. For the 77 with this case's charges, the mean error was +2.1, with a standard deviation of 2.1. For the 25 with this ion, the mean error was +1.1, with a standard deviation of 2.6. For the 9 with this ligand, the mean error was +2.7, with a standard deviation of 2.2.", "scatter": "Independent searches of one solute's outer waters scatter by about 6 kJ/mol, which here is a standard deviation of about 1.4 in the value.", "log₁₀ K of binding": {"ωB97M-V": 10.5, "PBE0-D3(BJ)": 14.5, "r²SCAN-D4": 10.7, "CCSD(T)": 13.0}, "agreement": "The 4 methods agree in sign, and span 4.0, or 38% of ωB97M-V's value. They share the structures and the model of the water, whose errors aren't in that spread."}, {"model": "with no outer waters", "equation": "[Cd(H₂O)₇]²⁺ + C₆H₄O₂²⁻ ⇌ [Cd(C₆H₄O₂)(H₂O)₃] + 4 H₂O", "known_error": "Against 553 binding constants that were measured, or follow from measured constants, ωB97M-V's values with no outer waters were 9.3 powers of ten off on average (185% of their mean size), with a mean error of +9.3. The other methods' average misses were: PBE0-D3(BJ) 10.0, r²SCAN-D4 10.1, LC-ωPBE-D3(BJ) 10.4, CCSD(T) 9.1 (on 188). Between like-charged cases that differ only in the ion or the ligand, the 2741 changes were off by 121% of their measured mean size, and 93% of the 1754 of a power of ten or more had the right sign. Within one oxidation state, the 2708 changes were off by 120% of their measured mean size, and 93% of the 1736 of a power of ten or more had the right sign. The check of ωB97M-V, whose marks were 2 powers of ten, 50% and 85%, was missed. For the 172 with a ligand that we class, like this one, as binding by two donors, the mean error was +9.8, with a standard deviation of 4.6. For the 77 with this case's charges, the mean error was +10.2, with a standard deviation of 3.4. For the 25 with this ion, the mean error was +6.9, with a standard deviation of 4.5. For the 9 with this ligand, the mean error was +15.7, with a standard deviation of 6.3.", "log₁₀ K of binding": {"ωB97M-V": 22.0, "PBE0-D3(BJ)": 23.4, "r²SCAN-D4": 21.1, "LC-ωPBE-D3(BJ)": 24.4, "CCSD(T)": 24.5}, "agreement": "The 5 methods agree in sign, and span 3.4, or 15% of ωB97M-V's value. They share the structures and the model of the water, whose errors aren't in that spread.", "in_another_continuum": {"ωB97M-V in C-PCM": 30.2}}], "free_energy's_parts_kJ_per_mol": {"ωB97M-V energy in a vacuum": -1546.3, "ωB97M-V SMD solvation": 1480.1, "B3LYP-D4 nuclear motion, with spin and symmetry": -59.6, "total with no outer waters": -125.8, "ωB97M-V change to the model with outer waters": 65.8, "total with 12 outer waters": -60.0}, "species": [{"species": "[Cd(H₂O)₇]²⁺", "spin": "singlet", "coordination_number": 7, "shape": "capped trigonal prismatic", "bonds_to_the_centre": [{"donor": "H₂O", "B3LYP-D4_lengths_Å": [2.363, 2.377, 2.39, 2.394, 2.402, 2.414, 2.434], "ωB97M-V_bond_orders": [0.1, 0.1, 0.09, 0.09, 0.09, 0.09, 0.08]}], "ωB97M-V_charges_e": {"Cd": 1.61, "H₂O, on average": 0.06}, "most_positive_proton": {"on": "O", "ωB97M-V_charge_e": 0.429, "B3LYP-D4_bond_length_Å": 0.971}, "ωB97M-V_levels_eV": {"highest filled": -11.826, "lowest empty": 0.205}, "ωB97M-V_dipole_D": 5.0, "ωB97M-V_SMD_solvation_energy_kJ_per_mol": -905.4, "CCSD_T1_diagnostic": 0.0099, "B3LYP-D4_zero_point_energy_kJ_per_mol": 440.9, "B3LYP-D4_symmetric_stretch_of_the_bonds_to_the_centre_cm⁻¹": 290, "symmetry_number": 2, "searched": {"relaxations by the learned potential": 264, "constitutions ranked by DFT": 12, "forms that DFT began to relax": 7}, "other_forms": [{"form": "[Cd(H₂O)₆]²⁺", "spin": "singlet", "shape": "octahedral", "donors": {"H₂O": 6}, "free_energy_above_it_with_no_outer_waters_kJ_per_mol": {"ωB97M-V": -4.4, "PBE0-D3(BJ)": -9.8, "r²SCAN-D4": -1.4, "LC-ωPBE-D3(BJ)": -11.4}}, {"form": "[Cd(H₂O)₅]²⁺", "spin": "singlet", "shape": "trigonal bipyramidal", "donors": {"H₂O": 5}, "free_energy_above_it_with_no_outer_waters_kJ_per_mol": {"ωB97M-V": 10.3, "PBE0-D3(BJ)": 2.7, "r²SCAN-D4": 17.3, "LC-ωPBE-D3(BJ)": -0.6}}], "forms_compared_with_outer_waters": {"about": "Each is from its own search, and as DFT left it. Their free energies are by ωB97M-V and the learned potential's vibrations, and are unsure by about 10 kJ/mol. ", "forms": [{"form": "[Cd(H₂O)₇]²⁺", "spin": "singlet", "shape": "capped trigonal prismatic", "donors": {"H₂O": 7}, "free_energy_kJ_per_mol": 0}, {"form": "[Cd(H₂O)₆]²⁺", "spin": "singlet", "shape": "octahedral", "donors": {"H₂O": 6}, "free_energy_kJ_per_mol": 0}]}, "its_clusters_with_outer_waters": [{"hydrogen_bonds_given_to_the_outer_waters": 13, "hydrogen_bonds_taken_from_them": 3, "ωB97M-V_charge_on_them_e": 0.59, "B3LYP-D4_bonds_to_the_centre_Å": {"H₂O": [2.393, 2.398, 2.408, 2.408, 2.417, 2.456, 2.457]}, "ωB97M-V_chemical_potential_less_that_with_no_outer_waters_kJ_per_mol": -9.7}, {"hydrogen_bonds_given_to_the_outer_waters": 14, "hydrogen_bonds_taken_from_them": 4, "ωB97M-V_charge_on_them_e": 0.58, "B3LYP-D4_bonds_to_the_centre_Å": {"H₂O": [2.386, 2.4, 2.403, 2.42, 2.434, 2.437, 2.493]}, "ωB97M-V_chemical_potential_less_that_with_no_outer_waters_kJ_per_mol": -15.1}]}, {"species": "C₆H₄O₂²⁻", "spin": "singlet", "ωB97M-V_most_negative_donor's_charge_e": -0.92, "ωB97M-V_levels_eV": {"highest filled": -6.271, "lowest empty": 1.374}, "ωB97M-V_dipole_D": 12.17, "ωB97M-V_SMD_solvation_energy_kJ_per_mol": -926.7, "CCSD_T1_diagnostic": 0.017, "B3LYP-D4_zero_point_energy_kJ_per_mol": 218.0, "symmetry_number": 2, "searched": {"relaxations by the learned potential": 132, "constitutions ranked by DFT": 1, "forms that DFT began to relax": 3}, "its_clusters_with_outer_waters": [{"hydrogen_bonds_given_to_the_outer_waters": 0, "hydrogen_bonds_taken_from_them": 6, "ωB97M-V_charge_on_them_e": -0.68, "ωB97M-V_chemical_potential_less_that_with_no_outer_waters_kJ_per_mol": -67.7}, {"hydrogen_bonds_given_to_the_outer_waters": 0, "hydrogen_bonds_taken_from_them": 6, "ωB97M-V_charge_on_them_e": -0.68, "ωB97M-V_chemical_potential_less_that_with_no_outer_waters_kJ_per_mol": -67.4}, {"hydrogen_bonds_given_to_the_outer_waters": 0, "hydrogen_bonds_taken_from_them": 6, "ωB97M-V_charge_on_them_e": -0.65, "ωB97M-V_chemical_potential_less_that_with_no_outer_waters_kJ_per_mol": -65.4}]}, {"species": "[Cd(C₆H₄O₂)(H₂O)₃]", "spin": "singlet", "coordination_number": 5, "shape": "distorted square pyramidal", "opposite_each_other": ["H₂O and phenolic O of C₆H₄O₂"], "bonds_to_the_centre": [{"donor": "phenolic O of C₆H₄O₂", "B3LYP-D4_lengths_Å": [2.197, 2.202], "ωB97M-V_bond_orders": [0.18, 0.18]}, {"donor": "H₂O", "B3LYP-D4_lengths_Å": [2.345, 2.346, 2.355], "ωB97M-V_bond_orders": [0.1, 0.1, 0.1]}], "ωB97M-V_charges_e": {"Cd": 1.57, "C₆H₄O₂": -1.75, "H₂O, on average": 0.06}, "most_positive_proton": {"on": "O", "ωB97M-V_charge_e": 0.433, "B3LYP-D4_bond_length_Å": 0.972}, "ωB97M-V_levels_eV": {"highest filled": -7.024, "lowest empty": 0.439}, "ωB97M-V_dipole_D": 17.59, "ωB97M-V_SMD_solvation_energy_kJ_per_mol": -228.8, "CCSD_T1_diagnostic": 0.0136, "B3LYP-D4_zero_point_energy_kJ_per_mol": 413.0, "symmetry_number": 1, "searched": {"relaxations by the learned potential": 528, "constitutions ranked by DFT": 66, "forms that DFT began to relax": 20}, "other_forms": [{"form": "[Cd(C₆H₅O₂)(OH)(H₂O)₃]", "spin": "singlet", "shape": "trigonal bipyramidal", "donors": {"phenolic O of C₆H₅O₂": 1, "H₂O": 3, "OH": 1}, "the_ligands'_movable_protons_are_on": {"phenolic O": 1}, "free_energy_above_it_with_no_outer_waters_kJ_per_mol": {"ωB97M-V": 19.6, "PBE0-D3(BJ)": 22.0, "r²SCAN-D4": 22.1, "LC-ωPBE-D3(BJ)": 22.5}}, {"form": "[Cd(C₆H₅O₂)(OH)(H₂O)]", "spin": "singlet", "shape": "seesaw", "donors": {"phenolic OH of C₆H₅O₂": 1, "phenolic O of C₆H₅O₂": 1, "OH": 1, "H₂O": 1}, "the_ligands'_movable_protons_are_on": {"phenolic O, bound to the centre": 1}, "free_energy_above_it_with_no_outer_waters_kJ_per_mol": {"ωB97M-V": 13.7, "PBE0-D3(BJ)": 12.5, "r²SCAN-D4": 20.8, "LC-ωPBE-D3(BJ)": 8.1}}], "B3LYP-D4_harmonic_wavenumbers_cm⁻¹": "29i 21 32 55 66 67 76 88 114 150 184 195 201 250 253 288 309 399 411 419 478 489 497 505 511 516 586 603 614 751 755 785 861 871 931 972 1048 1107 1141 1225 1276 1287 1338 1465 1508 1571 1574 1579 1601 1613 3150 3155 3167 3181 3748 3750 3752 3824 3825 3827", "B3LYP-D4_atoms_Å": "Cd 0.000 0.000 0.000; O 1.708 1.133 -0.790; C 1.428 2.442 -0.827; C 2.355 3.374 -1.325; C 2.074 4.749 -1.367; C 0.842 5.216 -0.905; C -0.102 4.306 -0.403; C 0.155 2.924 -0.349; O -0.752 2.066 0.133; H 3.318 2.997 -1.685; H 2.821 5.445 -1.761; H 0.606 6.284 -0.931; H -1.071 4.661 -0.039; O -1.074 -0.789 1.929; O -1.492 -1.163 -1.387; O 1.240 -1.992 0.200; H -2.274 -0.628 -1.603; H -1.468 -0.063 2.440; H 0.750 -2.763 -0.132; H -1.096 -1.386 -2.246; H -0.453 -1.218 2.541; H 2.047 -1.956 -0.339", "forms_compared_with_outer_waters": {"about": "Each is from its own search, and as DFT left it. Their free energies are by ωB97M-V and the learned potential's vibrations, and are unsure by about 10 kJ/mol. ", "forms": [{"form": "[Cd(C₆H₄O₂)(H₂O)₃]", "spin": "singlet", "shape": "trigonal bipyramidal", "donors": {"phenolic O of C₆H₄O₂": 2, "H₂O": 3}, "free_energy_kJ_per_mol": 0}, {"form": "[Cd(C₆H₅O₂)(OH)(H₂O)₅]", "spin": "singlet", "shape": "pentagonal bipyramidal", "donors": {"phenolic O of C₆H₅O₂": 1, "H₂O": 5, "OH": 1}, "the_ligands'_movable_protons_are_on": {"phenolic O": 1}, "free_energy_kJ_per_mol": 45}, {"form": "[Cd(C₆H₅O₂)(OH)(H₂O)₃]", "spin": "singlet", "shape": "trigonal bipyramidal", "donors": {"phenolic O of C₆H₅O₂": 1, "H₂O": 3, "OH": 1}, "the_ligands'_movable_protons_are_on": {"phenolic O": 1}, "free_energy_kJ_per_mol": 49}]}, "its_clusters_with_outer_waters": [{"hydrogen_bonds_given_to_the_outer_waters": 6, "hydrogen_bonds_taken_from_them": 6, "ωB97M-V_charge_on_them_e": -0.05, "B3LYP-D4_bonds_to_the_centre_Å": {"phenolic O of C₆H₄O₂": [2.222, 2.258], "H₂O": [2.262, 2.312, 2.343]}, "ωB97M-V_chemical_potential_less_that_with_no_outer_waters_kJ_per_mol": -49.5}], "the_first_cluster's_B3LYP-D4_atoms_Å": "Cd 0.000 0.000 0.000; O 1.936 1.050 0.289; C 1.783 2.357 0.566; C 2.890 3.204 0.734; C 2.728 4.563 1.036; C 1.444 5.096 1.176; C 0.326 4.266 1.009; C 0.468 2.904 0.703; O -0.608 2.108 0.536; H 3.890 2.774 0.624; H 3.609 5.200 1.162; H 1.305 6.154 1.414; H -0.685 4.670 1.116; O -0.815 -0.976 1.931; O -1.496 -0.449 -1.636; O 1.196 -1.846 -0.807; H -2.427 -0.175 -1.403; H -1.217 -0.217 2.421; H 0.661 -2.277 -1.511; H -1.478 -1.410 -1.851; H -0.071 -1.338 2.487; H 2.025 -1.465 -1.199; O 1.312 -1.965 3.194; H 2.050 -1.357 2.895; H 1.371 -2.024 4.159; O -4.274 0.004 1.703; H -3.939 -0.911 1.624; H -3.524 0.506 2.094; O -2.575 3.033 -0.960; H -3.013 3.744 -0.469; H -1.816 2.736 -0.373; O -0.865 -3.071 -2.133; H -0.984 -3.568 -2.956; H -1.012 -3.714 -1.388; O -3.868 0.608 -0.991; H -4.068 0.414 -0.045; H -3.501 1.526 -0.985; O 1.308 -3.837 1.110; H 1.297 -3.326 1.947; H 1.380 -3.138 0.421; O -2.013 1.349 2.629; H -1.895 1.907 3.412; H -1.488 1.773 1.884; O -1.184 -4.574 0.110; H -1.833 -3.960 0.517; H -0.328 -4.364 0.555; O 3.177 -0.340 2.215; H 2.714 0.199 1.514; H 3.827 -0.878 1.716; O 3.425 -0.444 -1.374; H 4.042 -0.908 -0.770; H 2.988 0.240 -0.801; O 4.923 -1.857 0.582; H 5.886 -1.767 0.660; H 4.757 -2.813 0.584; O -2.884 -2.472 0.981; H -2.976 -2.163 0.066; H -2.104 -1.973 1.329"}], "run_times": ["a search by a learned potential (OrbMol-v2, with a cheap continuum), with single points by B3LYP-D4 in C-PCM water in PySCF, 4 runs (3 to 25 atoms): 18 to 541 s each on 8 vCPUs (AMD EPYC, Intel Xeon).", "relaxation of the likeliest forms by B3LYP-D4 in C-PCM water, in PySCF, 6 runs (16 to 28 atoms): 116 to 1,099 s each on 8 vCPUs (AMD EPYC, Intel Xeon).", "a search by a learned potential (OrbMol-v2, with a cheap continuum), with single points and forces by B3LYP-D4 in C-PCM water in PySCF, 3 runs (25 to 31 atoms): 228 to 1,563 s each on 8 vCPUs (AMD EPYC, Intel Xeon).", "relaxation of the likeliest forms by B3LYP-D4 in C-PCM water, in PySCF, 2 runs (3 to 12 atoms): 17 to 85 s each on 4 vCPUs (AMD EPYC).", "vibrations by B3LYP-D4 in C-PCM water, in PySCF, 2 runs (3 to 12 atoms): 5 to 221 s each on 4 vCPUs (AMD EPYC).", "def2-TZVPD single points in PySCF, in four functionals in SMD water, and in ωB97M-V also in C-PCM and a vacuum, 14 runs (3 to 25 atoms): 11 to 1,535 s each on 4 vCPUs (AMD EPYC, Intel Xeon).", "vibrations by B3LYP-D4 in C-PCM water, in PySCF, 8 runs (16 to 25 atoms): 158 to 730 s each on 16 vCPUs (AMD EPYC, Intel Xeon).", "a search of outer waters by a learned potential (OrbMol-v2, with a cheap continuum), 10 runs (48 to 67 atoms): 699 to 1,596 s each on 32 vCPUs (AMD EPYC, Intel Xeon).", "relaxation with outer waters by B3LYP-D4 in C-PCM water, in PySCF, 9 runs (48 to 61 atoms): 500 to 1,131 s each on 16 vCPUs (AMD EPYC, Intel Xeon).", "def2-TZVPD single points in PySCF, in three functionals in SMD water, 5 runs (58 to 67 atoms): 701 to 1,665 s each on 32 vCPUs (AMD EPYC).", "def2-TZVPD single points in PySCF, in three functionals in SMD water, 5 runs (48 to 55 atoms): 778 to 1,150 s each on 16 vCPUs (AMD EPYC, Intel Xeon).", "vibrations with outer waters by B3LYP-D4 in C-PCM water, in PySCF, 13 runs (48 to 58 atoms): 985 to 2,785 s each on 32 vCPUs (AMD EPYC, Intel Xeon).", "relaxation of the likeliest forms by B3LYP-D4 in C-PCM water, in PySCF (31 atoms): 1,608 s on 16 vCPUs (AMD EPYC).", "def2-TZVPD single points in PySCF, in four functionals in SMD water, and in ωB97M-V also in C-PCM and a vacuum (28 atoms): 798 s on 8 vCPUs (AMD EPYC).", "a search for forms with more bound waters by a learned potential (OrbMol-v2, with a cheap continuum), with single points by B3LYP-D4 in C-PCM water in PySCF (31 atoms): 267 s on 8 vCPUs (AMD EPYC).", "relaxation with outer waters by B3LYP-D4 in C-PCM water, in PySCF (67 atoms): 1,410 s on 32 vCPUs (AMD EPYC)."]}